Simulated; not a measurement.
{"formula": "Rb3PdH5", "space_group": "P4/mbm", "property": "point defect", "of": {"defect": "Cr on Pd's site"}, "method": {"name": "r²SCAN supercell at one k-point, searched from several starting structures in PBEsol, corrected for its size, and set against HSE06's band edges", "program": "VASP 6.6.1, with our DFT code for the band edges and the permittivity, and pydefect 0.10.1 for the correction", "known_error": "Twenty-nine levels of Ti to Cu, nearly all in tetrahedral semiconductors, were 0.2 eV from measured ones on average, but both in gaps of over 3.5 eV were 0.8 too high; formation energies were 0.5 eV off for Schottky and Frenkel pairs, nearly all in halides, and a like calculation of neutral oxygen vacancies was 0.8 eV off."}, "notes": ["Charges from +4 to −2 were calculated, in a supercell of 54 atoms whose images lie 9.8 Å apart. There, at one mean-value k-point, away from Γ, VASP relaxed 37 defect structures with PBEsol, and then, with r²SCAN, the best at each charge that the defect held. A relaxation stops, often at its first step in the second functional, once it is predicted to gain under 4 meV more in the first or 8 meV in the second, and that gain is counted. One that runs out of steps may have up to 50 meV left. The size correction (after Kumagai and Oba) uses a static permittivity of 7.9 to 8.9 by axis.", "Only the nearest neighbours are listed, so longer bonds may be left out.", "The remaining notes are on the crystal's structure and ground state.", "The gap in r²SCAN is typically 20 to 30% too narrow, by our tests."], "caution": "Some of these results are doubtful; see the notes after them.", "structure": {"cell": {"a": 7.727, "c": 6.024}, "sites": [["Rb", "2a", 0, 0, 0], ["Rb", "4h", 0.1841, 0.6841, 0.5], ["Pd", "2d", 0, 0.5, 0], ["H", "2b", 0, 0, 0.5], ["H", "8k", 0.3922, 0.8922, 0.1911]], "relaxed_in": "r²SCAN", "starting_structure": "a measured one, of the deuterated compound, from the Crystallography Open Database"}, "values": {"stable_charges": null, "transition_levels": null, "formation_energy_with_fermi_level_at_valence_band_top_eV": null, "formation_energy_with_fermi_level_in_mid_gap_eV": null}, "ground_state": {"method": "r²SCAN", "program": "our DFT code", "energy_above_hull_meV_per_atom": 0, "magnetic_order": "none"}, "notes_on_the_results": {"notes": ["The band edges are HSE06's, by our DFT code, 3.8 eV apart. Aligned by the mean electrostatic potential, HSE06's valence-band top lies 0.47 eV below r²SCAN's, and its conduction-band bottom 0.28 eV above r²SCAN's, whose gap is 3.05 eV with the supercell's settings. Unless it is said below, a deep level stays put while those edges move, so its depth changes by that edge's shift.", "The defect's levels aren't settled, since at a charge of +4, +3 and +1 the whole cell rearranged. Started from the same rearrangement, the perfect supercell gains nothing that matters in PBEsol, so the rearrangement is the defect's own, and reaches too far for this cell.", "The study goes on without counting those runs of the defect, so none of the numbers below is settled. That leaves no calculated state at a charge of +4 and +3, though one there may be stable. It may lie far lower, so any formation energy below may be far too high, and any charge beyond those that were calculated is a guess. As the Fermi level rises through the gap, the defect's charge goes from +1 to 0, then −1. (+1/0) lies 0.32 eV above the valence-band top and 3.48 eV below the conduction-band bottom. (0/−1) lies 3.33 eV above the valence-band top and 0.47 eV below the conduction-band bottom.", "At a charge of +1, with three unpaired electrons and 94% of the atoms' spin on one Cr, it has 4 H at 1.62 to 1.71 Å, where Pd had 4 H at 1.65 Å, and lies 0.6 Å off the site. At a charge of 0, with four unpaired electrons and 95% of the atoms' spin on one Cr, it has 4 H at 1.75 Å, where Pd had 4 H at 1.65 Å. At a charge of −1, with five unpaired electrons and 86% of the atoms' spin on one Cr, it has 4 H at 1.76 Å, where Pd had 4 H at 1.65 Å.", "Formation energy, not settled: 0.97 eV with the Fermi level in mid-gap (0.65 eV at the valence-band top and 0.50 eV at the conduction-band bottom), with chemical potentials, counted from the elements at 0 K, of 0.00 eV for Cr and −0.42 eV for Pd, in equilibrium with elemental Cr, solid RbH from the Materials Project and solid Rb₂PdH₂ (structure by analogy). By these energies the crystal can't form from H₂ at 1000 K and 1 bar (−0.71 eV for H), so the growth that needs the least of that gas is taken, whether or not it is the best.", "At a charge of −1 the defect can capture a hole from the valence-band top, which frees 3.33 eV. Its luminescence isn't settled, since its levels aren't, so these numbers are only for information. The atoms then move, by 2.8 amu^½ Å in mass-weighted distance, and give 0.49 eV to phonons, so the emission peaks at 2.84 eV. Of that relaxation, 0.38 eV is the correction for the cell's size, mostly for the ions' polarisation beyond it. The motion and its forces are only those within the cell. By the forces that set off that motion, the phonons' mean energy is 54 meV, and so the Huang–Rhys factor is 9.0. That makes the band 0.38 eV wide at half its height in the cold, and 0.43 eV at 300 K. The two states' parabolas cross 4.1 eV up, which is the classical barrier to capture without light. Any error in HSE06's gap passes into these energies.", "At a charge of +4, +3, +2, +1 and 0 at least one starting structure didn't settle, or rearranged the whole cell, and is left out. Where Cr has a partly filled d or f shell, its levels are less sure, since r²SCAN misplaces such a shell.", "These further numbers aren't settled. States at a charge of +4, +3 and +1 aren't counted, since the whole cell rearranged. If they are counted, then by r²SCAN's own states, at +4, +3, +2, +1, 0, −1 and −2, (+4/0) lies 0.44 eV above the valence-band top, the uncounted state at a charge of +3 misses being stable by 0.49 eV and the uncounted state at a charge of +1 misses being stable by 0.13 eV. A carrier in a wide orbital is counted from its band edge there, and moves with it from r²SCAN to HSE06. The energy of so spread a hole depends on the cell. At its one k-point, the perfect crystal's highest filled level lies 0.14 eV below the valence-band top."]}, "run_times": {"this_property": ["Our DFT code, r²SCAN single point (18 atoms, 36 k-points): 14 s on 4 vCPUs (Intel Xeon).", "Our DFT code, HSE06 single point with band energies (18 atoms, 3×3×3 k-mesh, bands at 2 k-points): 23 s on 16 vCPUs (AMD EPYC).", "Our DFT code, r²SCAN single point with band energies (18 atoms, 54 k-points, bands at 4 k-points): 17 s on 4 vCPUs (Intel Xeon).", "Our DFT code, r²SCAN DFPT Γ-point phonons, permittivity and Born charges with their ground state (18 atoms, 36 k-points, further k-points of its own for the field's response): 17 s on 16 vCPUs (AMD EPYC).", "pydefect, finite-size charge corrections, 36 runs: 2 to 3 s each on 4 vCPUs, summing to 82 s.", "Its runs, timed or not, include those on the perfect crystal, and any on an element, but not those behind its hull of competing phases."]}}